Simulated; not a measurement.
{"formula": "Mg3ZnTe4", "space_group": "P-43m", "property": "point defect", "of": {"defect": "Zn on Te's site"}, "method": {"name": "HSE06 supercell at one k-point, with the atoms held where r²SCAN+rVV10 left them after a search in PBEsol, and corrected for its size", "program": "VASP 6.6.1, with our DFT code for the band gap and the permittivities, and pydefect 0.10.1 for the correction", "known_error": "This sort of defect wasn't checked systematically, but donors' levels deeper than 0.1 eV were 0.3 eV from measured ones on average, and anion vacancies' 0.5 eV."}, "notes": ["Charges from +2 to −4 were calculated, in a supercell of 48 atoms whose images lie 11.0 Å apart. There, at one k-point, VASP relaxed 20 defect structures with PBEsol, and then, with r²SCAN+rVV10, the best at each charge that the defect held. A relaxation stops, often at its first step in the second functional, once it is predicted to gain under 4 meV more in the first or 8 meV in the second, and that gain is counted. One that runs out of steps may have up to 50 meV left. The size correction (after Kumagai and Oba) uses a static permittivity of 8.0.", "The remaining notes are on the crystal's structure and ground state.", "The gap in r²SCAN+rVV10 is typically 20 to 30% too narrow, by our tests.", "With spin–orbit coupling a gap in r²SCAN+rVV10 is usually too narrow, so it needn't be nearer the real one than the gap without."], "caution": "Some of these results are doubtful; see the notes after them.", "structure": {"cell": {"a": 6.351}, "sites": [["Mg", "3c", 0, 0.5, 0.5], ["Zn", "1a", 0, 0, 0], ["Te", "4e", 0.242, 0.242, 0.242]], "relaxed_in": "r²SCAN+rVV10", "starting_structure": "a calculated one from the Alexandria database"}, "values": {"host_band_gap_eV": 2.82, "stable_charges": [2, 1, 0, -1], "further_charges_may_be_stable": true, "transition_levels": [{"charges": "+2/+1", "above_valence_band_eV": 1.43, "below_conduction_band_eV": 1.39}, {"charges": "+1/0", "above_valence_band_eV": 1.53, "below_conduction_band_eV": 1.3}, {"charges": "0/-1", "above_valence_band_eV": 2.37, "below_conduction_band_eV": 0.45}]}, "ground_state": {"method": "r²SCAN+rVV10", "program": "our DFT code", "energy_above_hull_meV_per_atom": 15, "magnetic_order": "none"}, "notes_on_the_results": {"notes": ["VASP then ran HSE06 on six of the defect's structures and on the perfect cell, with the atoms held. Those are the states that were stable in r²SCAN or might become so, and the hybrid hasn't tested any other charge. The valence-band top is the perfect cell's highest level, moved by r²SCAN's step from its k-point to the true top, and the gap of 2.8 eV is HSE06's by our DFT code. These values leave out spin–orbit coupling, which narrows the ground state's gap by 0.26 eV.", "As the Fermi level rises through the gap, the defect's charge goes from +2 to +1, then 0, then −1. (+2/+1) lies 1.43 eV above the valence-band top and 1.39 eV below the conduction-band bottom. (+1/0) lies 1.53 eV above the valence-band top and 1.30 eV below the conduction-band bottom. (0/−1) lies 2.37 eV above the valence-band top and 0.45 eV below the conduction-band bottom.", "Counting from the valence-band top, the study from r²SCAN+rVV10's energies, in the same gap, has (+2/+1) at 1.28 eV; (+1/0) at 1.40 eV; (0/−1) at 2.27 eV.", "At a charge of −1, with one unpaired electron and 54% of the atoms' spin on one Zn and one Mg, it has 1 Zn at 2.35 Å and 3 Mg at 2.66 to 2.71 Å, where Te had 1 Zn at 2.66 Å and 3 Mg at 2.78 Å, and lies 0.4 Å off the site. At a charge of 0, it has 1 Zn at 2.41 Å and 3 Mg at 2.73 to 2.86 Å, where Te had 1 Zn at 2.66 Å and 3 Mg at 2.78 Å, and lies 0.5 Å off the site, and one Zn atom has moved 1.0 Å off its site. At a charge of +1, with one unpaired electron and 55% of the atoms' spin on two Zn, it has 1 Zn at 2.48 Å and 2 Mg at 2.93 Å, where Te had 1 Zn at 2.66 Å and 3 Mg at 2.78 Å, and lies 0.5 Å off the site. At a charge of +2, it has 3 Mg at 2.91 to 2.97 Å and 3 Te at 3.02 to 3.08 Å, where Te had 1 Zn at 2.66 Å and 3 Mg at 2.78 Å, and lies 2.3 Å off the site, and one Zn atom has moved 0.8 Å away from the defect's site.", "No charge more positive than +2 was calculated, though it may reach one, so a level may be missing. At a charge of +2 it has moved so far that it is really an interstitial beside a vacancy. Only the nearest neighbours are listed, so longer bonds may be left out.", "The charge +1 is stable by only 0.05 eV, which is within this method's error, so it may not be stable at all. HSE06 often makes so wide a gap too narrow, by a few tenths of an eV or, in the widest, by over 2 eV, so levels may lie further from one edge or both than is given, and one just inside the true gap may be missed."]}, "run_times": {"this_property": ["Our DFT code, r²SCAN single point, 2 runs (8 atoms): 4 s (32 k-points) and 30 s (256 k-points) on 4 vCPUs (Intel Xeon).", "Our DFT code, r²SCAN single point with band energies, 3 runs (8 atoms): from 7 s (32 k-points, bands at 4 k-points) to 11 s (32 k-points, bands at 19 k-points) on 4 vCPUs (Intel Xeon), summing to 25 s.", "Our DFT code, HSE06 single point (8 atoms, 32 k-points): 23 s on 16 vCPUs (Intel Xeon).", "Our DFT code, r²SCAN DFPT Γ-point phonons, permittivity and Born charges with their ground state (8 atoms, 54 k-points, 96-point k-mesh for the field's response in a reduced basis): 14 min on 4 vCPUs (Intel Xeon).", "pydefect, finite-size charge corrections, 34 runs: 2 to 5 s each on 4 vCPUs, summing to 81 s.", "Its runs, timed or not, include those on the perfect crystal, and the semilocal search for the defect's structures."]}}